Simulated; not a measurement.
{"formula": "Sr2RuNbO6", "space_group": "I4/m", "property": "plasma frequency and Fermi velocity", "method": {"name": "r²SCAN", "program": "The DFT code and BoltzTraP2 26.3.1", "known_error": "In our tests on 28 metals, its plasma frequencies missed the measured ones by 13% in the median and were mostly too high, most of all in the magnets Fe and FeSn, at 1.7 and 2.6 times the measured."}, "notes": ["BoltzTraP2 interpolated the bands from 622 irreducible k-points. The sums over the Fermi surface are at 300 K, without spin–orbit coupling. The plasma frequency is Drude's, unscreened. All electrons are taken to have one mean free path λ, which isn't calculated. Correlations that make electrons heavier are left out.", "These are the figures of the magnetic order that is given, and can change much with that order.", "The remaining notes are on the crystal's structure and ground state.", "Without a U, r²SCAN can turn an insulating oxide or halide with moments into a metal.", "r²SCAN can give a metal moments that are too large, or that the real one lacks, and can choose the wrong order."], "caution": "The crystal's structure or ground state is in some doubt; see the notes after the results.", "structure": {"cell": {"a": 5.59, "c": 8.038}, "sites": [["Sr", "4d", 0, 0.5, 0.25], ["Ru", "2a", 0, 0, 0], ["Nb", "2b", 0, 0, 0.5], ["O", "4e", 0, 0, 0.2535], ["O", "8h", 0.2185, 0.2851, 0]], "relaxed_in": "r²SCAN", "starting_structure": "a calculated one, made by putting other elements into a structure from the Materials Project or the Crystallography Open Database and relaxing it with the learned potential PET-OMat"}, "values": {"plasma_frequency_eV": 2.14, "rms_fermi_velocity_1e5_m_per_s": 2.92, "resistivity_times_mean_free_path_1e-16_ohm_m2": 33.0, "lowest_plasma_frequency_eV": 1.88, "highest_plasma_frequency_eV": 2.26, "resistivity_times_mean_free_path_along_best_axis_1e-16_ohm_m2": 32.1, "resistivity_times_mean_free_path_along_worst_axis_1e-16_ohm_m2": 34.9, "spin_polarisation_of_current_percent": -100}, "ground_state": {"method": "r²SCAN", "program": "dft", "energy_above_hull_meV_per_atom": 7, "magnetic_order": "ferromagnetic"}, "notes_on_the_results": {"notes": ["The plasma frequency is 2.26 eV in the ab plane and 1.88 along c, with a root mean square of 2.14.", "The resistivity times λ is 32.1 × 10⁻¹⁶ Ω m² in the ab plane and 34.9 along c, with a harmonic mean of 33.0.", "The mean plasma frequency is 0.00 eV for the majority spin and 2.14 eV for the minority spin, which add in squares. In these sums the two spins have 0.00 and 0.26 states per eV and atom. With one relaxation time, the current's spin polarisation is 100%, in favour of the minority spin.", "The remaining notes are on the crystal's structure and ground state.", "The Ru ions lie on a symmetry axis and, by a rough count from the net moment, may have their d level partly filled. Uniform strains that split it led to no clearly lower state, but no run started from a Jahn–Teller distortion that alternates from ion to ion. So r²SCAN could have missed a gap that needs such a distortion, or an order of the orbitals or charges.", "The ground state leaves out spin–orbit coupling, which is strong on Ru, and can change or remove the moments, and with them the order and any gap."]}, "run_times": {"this_property": ["r²SCAN single point with band energies, 5 runs (10 atoms, 1,024 k-points, spin-polarised): from 20 s (bands at 87 k-points) to 44 s (bands at 622 k-points) on 16 vCPUs (AMD EPYC), summing to 2.2 min.", "BoltzTraP2, band interpolation and Boltzmann transport, 3 runs (10 atoms, 5 bands): from 3 s (87 irreducible k-points) to 4 s (622 irreducible k-points) on 4 vCPUs (AMD EPYC), summing to 10 s.", "Together these used 36 vCPU-minutes."]}}